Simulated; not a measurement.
{"formula": "C4H3KN2O2S", "space_group": "P2/c", "property": "effective masses", "method": {"name": "r²SCAN+rVV10 without spin–orbit coupling or phonons, as the bare bands' conductivity masses, averaged over each edge's carriers at 300 K", "program": "The DFT code and BoltzTraP2 26.3.1"}, "notes": ["A carrier's mass is the harmonic mean over directions.", "The distance to the next band is the least at one k-point, among the states within 0.1 eV of the edge.", "Values are capped at 50 mₑ. A heavier mass is only rough, and the interpolation's noise can make it far too light.", "The remaining notes are on the crystal's structure and ground state.", "The gap in r²SCAN+rVV10 is typically 20 to 30% too narrow, by our tests."], "caution": "Some of these results are doubtful; see the notes after them.", "values": {"electron_mass_mₑ": 8.4, "electron_masses_by_direction_mₑ": {"at 3° from c": 4.9, "along b": 13, "at 3° from the normal to the bc plane": 14}, "electron_density_of_states_mass_mₑ": 9.0, "effective_density_of_conduction_states_at_300_K_per_cm3": 6.7e+20, "conduction_bottom_at": "Γ", "distance_to_the_next_conduction_band_eV": 0.0, "hole_mass_mₑ": 5.1, "hole_masses_by_direction_mₑ": {"along b": 2.1, "along c": 8.2, "normal to the bc plane": "over 50"}, "hole_density_of_states_mass_mₑ": 6.0, "effective_density_of_valence_states_at_300_K_per_cm3": 3.7e+20, "valence_top_at": "Γ", "distance_to_the_next_valence_band_eV": 0.0}, "structure": {"cell": {"a": 11.184, "b": 3.77, "c": 14.458, "beta": 97.35}, "sites": [["K", "2e", 0, 0.0691, 0.25], ["K", "2f", 0.5, 0.6206, 0.25], ["C", "4g", 0.1452, 0.4379, 0.4237], ["C", "4g", 0.247, 0.3962, 0.3778], ["C", "4g", 0.2504, 0.1456, 0.5599], ["C", "4g", 0.3505, 0.2278, 0.4216], ["O", "4g", 0.0473, 0.4202, 0.889], ["O", "4g", 0.4462, 0.1712, 0.3863], ["N", "4g", 0.1521, 0.3049, 0.5143], ["N", "4g", 0.3468, 0.1139, 0.513], ["H", "4g", 0.0783, 0.3427, 0.5496], ["H", "4g", 0.2457, 0.5027, 0.3082], ["H", "4g", 0.4232, -0.0058, 0.5475], ["S", "4g", 0.2541, -0.0117, 0.6693]], "relaxed_in": "r²SCAN+rVV10", "starting_structure": "a measured one from the Crystallography Open Database"}, "ground_state": {"method": "r²SCAN+rVV10", "program": "dft", "energy_above_hull_meV_per_atom": 85, "magnetic_order": "none"}, "notes_on_the_results": {"notes": ["Holes, whose edge lies at Γ: 2.15 mₑ along b, 8.16 along c and 870 normal to the bc plane, with a harmonic mean of 5.10. Their density-of-states mass, with all bands and valleys, is 6.01 mₑ. At the edge's own wavevector, the next band lies 0.06 eV lower. Among the states within 0.1 eV of the edge, that vertical distance falls to zero."], "on_the_method": {"known_error": "We have no test on bands as narrow as its electrons' and holes', whose masses depend strongly on the functional, and whose real carriers often hop as small polarons."}}, "run_times": {"this_property": ["r²SCAN+rVV10 single point with band energies, 5 runs (52 atoms, 18 k-points): from 16 s (bands at 32 k-points) to 51 s (bands at 320 k-points) on 16 vCPUs (AMD EPYC), summing to 3.5 min.", "BoltzTraP2, band interpolation and Boltzmann transport (52 atoms, 9 bands, 387 irreducible k-points): 4 s on 4 vCPUs (Intel Xeon).", "Together these used 57 vCPU-minutes."]}}